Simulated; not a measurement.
{"formula": "Sc6TeSe3S2", "space_group": "C2/m", "property": "Bader charges", "method": {"name": "r²SCAN, with Bader's analysis of the density", "program": "our DFT code", "known_error": "In our tests on over 100 crystals, our DFT code's and VASP's mean charges of an element differed by 0.01 e in the median, and by about 0.3 e at most, in perchlorates, where our DFT code's match a calculation with all the electrons."}, "notes": ["Sites are numbered by element in the order of the structure's list, and are given only where an element's atoms differ by 0.05 e or more.", "A Bader charge is not an oxidation state: in a salt it's usually smaller, and in an alloy it also counts how the atoms share the space.", "Our own script averages the atoms' charges, and gives any maximum of the density on a bond between two like atoms of a non-metal or metalloid to those atoms.", "Electrons between the atoms, as in an electride, count as an atom's unless the density has a maximum there.", "The values leave out spin–orbit coupling."], "structure": {"cell": {"a": 16.85, "b": 3.854, "c": 7.746, "beta": 103.75}, "sites": [["Sc", "4i", 0.1729, 0, 0.5685], ["Sc", "4i", 0.1766, 0, 0.1223], ["Sc", "4i", 0.4859, 0, 0.7201], ["Te", "2a", 0, 0, 0], ["Se", "2c", 0, 0, 0.5], ["Se", "4i", 0.3382, 0, 0.1639], ["S", "4i", 0.3298, 0, 0.659]], "relaxed_in": "r²SCAN", "starting_structure": "a calculated one from the Alexandria database"}, "values": {"mean_charges_e": {"Sc": 1.57, "Te": -1.37, "Se": -1.49, "S": -1.79}, "charges_of_unlike_sites_e": {"Se1": -1.58, "Se2": -1.45}, "mean_basin_volumes_Å3": {"Sc": 11.5, "Te": 34.2, "Se": 29.8, "S": 25.8}}, "ground_state": {"method": "r²SCAN", "program": "our DFT code", "energy_above_hull_meV_per_atom": 88, "magnetic_order": "none"}, "run_times": {"this_property": ["Our DFT code, r²SCAN single point with Bader charges (12 atoms, 392 k-points): 21 s on 16 vCPUs (Intel Xeon)."]}}